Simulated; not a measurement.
{"formula": "GdOs2Al2B", "space_group": "P4/mmm", "property": "electric field gradients and quadrupole couplings", "method": {"name": "r²SCAN", "program": "dft", "known_error": "These runs use the DFT code's usual PAW data, as the ground state did."}, "notes": ["The gradients are for atoms at rest. Vzz is the tensor's principal value of largest size. A coupling is the size of eQVzz/h, for the isotope's tabulated quadrupole moment Q (Stone, IAEA, INDC(NDS)-0833, 2021).", "Spin–orbit coupling is left out, which can move the gradients at and beside Gd and Os. In our tests it moved some heavy elements' by next to nothing, and Bi's in Bi₂Se₃ by over half.", "The gradient at Gd is less sure than the known error says: in our tests on three metals, Gd's was 0.4 to 1.6 times the measured one.", "We haven't compared a gradient at Os with measurement, so the known error doesn't cover it.", "The gradients are those of the magnetic state, whose order, uneven filling of the orbitals or slight distortion can give a site a gradient or an asymmetry that the structure's symmetry forbids. Where it makes a site's atoms differ, the largest is given. An NQR line leaves out the hyperfine field of that order, which would split it.", "The remaining notes are on the crystal's structure and ground state.", "r²SCAN can choose the wrong magnetic order in a metal."], "caution": "Some of these results are doubtful; see the notes after them.", "values": {"sites": {"Gd": {"Vzz_1e21_V_per_m2": -12.5, "asymmetry": 0.0, "isotope": "155Gd", "quadrupole_coupling_size_MHz": 382, "highest_NQR_line_MHz": 191}, "Os": {"Vzz_1e21_V_per_m2": -21.1, "asymmetry": 0.94, "Vzz_axis": "at right angles to c (towards a neighbouring B)", "isotope": "189Os", "quadrupole_coupling_size_MHz": 438, "highest_NQR_line_MHz": 249}, "Al": {"Vzz_1e21_V_per_m2": -1.05, "asymmetry": 0.0, "isotope": "27Al", "quadrupole_coupling_size_MHz": 3.73, "highest_NQR_line_MHz": 1.12}, "B": {"Vzz_1e21_V_per_m2": 1.78, "asymmetry": 0.0, "isotope": "11B", "quadrupole_coupling_size_MHz": 1.75, "highest_NQR_line_MHz": 0.874}}}, "structure": {"cell": {"a": 4.2, "c": 5.475}, "sites": [["Gd", "1a", 0, 0, 0], ["Os", "2e", 0, 0.5, 0.5], ["Al", "2h", 0.5, 0.5, 0.2379], ["B", "1b", 0, 0, 0.5]], "relaxed_in": "r²SCAN", "starting_structure": "a calculated one, made by putting other elements into a structure from the Materials Project or the Crystallography Open Database and relaxing it with the learned potential PET-OMat"}, "ground_state": {"method": "r²SCAN", "program": "dft", "energy_above_hull_meV_per_atom": 15, "magnetic_order": "ferromagnetic"}, "notes_on_the_results": {"notes": ["By Löwdin's projections in the DFT code, Os's d orbitals hold 7.13 electrons, and dxy + dx²−y² − (dxz + dyz)/2 − dz² is +0.37, with z along the axis of Vzz. These counts move charge from anions to cations, so they compare only between sites with like neighbours, and to about 0.03 electron. A positive imbalance makes Vzz more positive, but uneven p orbitals, which aren't counted, often outweigh it.", "At Gd, Al and B, a coarser mesh of k-points may change the gradient by up to a quarter, or by 0.04 × 10²¹ V/m² where it is small.", "Where the asymmetry is near 1, Vzz's sign and axis say little."]}, "run_times": {"this_property": ["r²SCAN single point with electric field gradients (6 atoms, 3,920 k-points, spin-polarised): 2.2 min on 4 vCPUs (Intel Xeon).", "r²SCAN single point with electric field gradients on a coarser k-mesh as a check (6 atoms, 1,936 k-points, spin-polarised): 1.9 min on 4 vCPUs (Intel Xeon).", "r²SCAN single point (6 atoms, 864 k-points, spin-polarised): 36 s on 4 vCPUs (AMD EPYC).", "Together these used 19 vCPU-minutes."]}}